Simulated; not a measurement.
{"conductor": "Cu (fcc)", "boundary": "Σ11 (332)[1-10] symmetric tilt boundary", "disorientation_deg": 50.5, "guest": "F", "series": ["The resistance that guests add to the Σ11 (332)[1-10] symmetric tilt boundary of Cu (fcc)", "The resistance that F adds to conductors' grain boundaries"], "method": "Landauer transmission at zero bias between two semi-infinite perfect crystals, from plane-wave PAW DFT in our DFT code, in r²SCAN, PBEsol and LAK (the meta-GGA of Lebeda, Aschebrock and Kümmel), all on one structure. The junction's potential comes from a slab of 142 atoms, with about 15 Å or more of each crystal, k-points that span 38 Å or more, a Gaussian smearing of 0.1 eV and no search for lower electronic states. Each crystal's potential comes from a bulk run of its own. The plane waves fade out smoothly around 570 eV in r²SCAN, 510 eV in PBEsol and 570 eV in LAK. The conductance per area, G, is averaged over the electrons' energies at 300 K, with the atoms at rest, and is summed over 569 inequivalent k-points in r²SCAN, which the program refined. With G₁ and G₂ the perfect crystals' ballistic conductances, the specific resistance is 1/G − (1/G₁ + 1/G₂)/2, a formula that takes the arriving electrons' directions to be randomised. 1 fΩ m² is 10⁻¹⁵ Ω m². Those sizes and methods are of the cell with 3.34 guests per nm². The clean boundary has the same cutoffs, in its own repeat.", "structure_found_by": "The clean boundary is flat, ordered and at 0 K. 1,352 trials on interatomic potentials, ranked by the learned potential PET-MAD, proposed its forms. r²SCAN relaxed the best in a periodic bicrystal, whose boundaries are about 12 Å apart, and this is the lowest that ended soundly, or the simplest that ties with it. It was then set between two perfect crystals at r²SCAN's lattice, which were held at the offset of that bicrystal's grains, and r²SCAN relaxed the 25 Å between them again, in a slab with about 7 Å or more of each. At 0.83 guests per nm², a learned potential proposed the guest's sites, r²SCAN relaxed 8 of them, and the lowest sound one was taken. Each denser cell starts from that site in a smaller repeat, with no new search, so it needn't be the lowest form at its coverage, and whether it would form wasn't calculated. Every cell was relaxed as a bicrystal with guests at one of its two boundaries, whose grains could part and slide, and then between perfect crystals as the clean one was. The guests are an ordered array, and not a random one. The dilute guest had no moment over 0.1 μB, so no cell has spin.", "tests": "On 15 ordered grain boundaries in 11 conductors, 25 Å of each crystal in the slab changed the resistance by at most 0.5%. Relaxing a region about 10 Å thicker around each of those boundaries changed its resistance by at most 2%. As a second code, SIESTA with TBtrans repeated 200 of our smaller ordered boundaries in PBEsol, on the same structures and by the same formula. Of those, 95 had a guest, and 183 were drawn at random. It gave no result on 2 more. Our DFT code's whole resistance differed from SIESTA's by a median 1.3%, and by at most 20%. In seven null tests, in which the guest was the host's own atom in a shaken supercell, the resistance came within 1.5% of the clean boundary's, and our margin for a real change is twice that. Without the refined run, what the guests add in the main method moved by a median 0.2% of the clean boundary's resistance, and by at most 3%, in 51 cells of 19 cases. A null test at copper's coherent twin was then 3.6% off, so without that run the margin is 7% at a boundary that reflects under a tenth.", "lab_check": "We found no usable measurement of what a known amount of an impurity adds to a boundary's resistance. On elemental metals' clean boundaries this method missed its lab check, as in earlier studies, since real polycrystals resisted up to several times as much.", "the_dilute_site": {"about": "In r²SCAN, PBEsol and RPBE, on r²SCAN's structures, scaled to each method's lattice, at a fixed length and at 0 K. A negative energy favours the boundary over the guest's lowest site in the bulk. In 20 tests, twice the area moved such an energy by about 0.04 eV on average (3 to 6% of the mean size), and by 0.2 eV at most. The lab check above isn't of these energies.", "sort": "in place of Cu", "distance_from_the_boundary's_plane_A": 0.26, "segregation_energy_eV": {"r²SCAN": -0.84, "PBEsol": -0.77, "RPBE": -0.71}}, "by_coverage": [{"guests_per_nm2": 0.83, "guests'_spacing_along_their_rows_and_between_those_A": [10.1, 11.9], "doubts": ["Some of these results are doubtful; see the notes after them."], "results": {"r²SCAN": {"specific_resistance_fOhm_m2": 0.273, "conductance_per_fOhm_m2": 0.8588, "perfect_crystal's_ballistic_conductance_per_fOhm_m2": 1.12, "percent_of_channels_reflected": 23.4, "program's_estimate_of_the_k_sum's_error_in_the_conductance_percent": 0.3}, "PBEsol": {"specific_resistance_fOhm_m2": 0.27, "conductance_per_fOhm_m2": 0.861, "perfect_crystal's_ballistic_conductance_per_fOhm_m2": 1.12, "percent_of_channels_reflected": 23.3, "program's_estimate_of_the_k_sum's_error_in_the_conductance_percent": 0.4}, "LAK": {"specific_resistance_fOhm_m2": 0.279, "conductance_per_fOhm_m2": 0.854, "perfect_crystal's_ballistic_conductance_per_fOhm_m2": 1.12, "percent_of_channels_reflected": 23.8, "program's_estimate_of_the_k_sum's_error_in_the_conductance_percent": 0.4}}, "clean_boundary's_specific_resistance_fOhm_m2": {"r²SCAN": 0.183, "PBEsol": 0.182, "LAK": 0.187}, "added_resistance_fOhm_m2": {"r²SCAN": 0.09, "PBEsol": 0.088, "LAK": 0.092}, "added_as_percent_of_the_clean": {"r²SCAN": 50, "PBEsol": 49, "LAK": 49}, "agreement": "All 3 methods with a value have it raise the resistance, by 49% to 50%.", "in_r²SCAN": {"guest's_neighbours_within_1.25_times_its_shortest_bonds_A": {"Cu": [2.11, 2.11, 2.11, 2.3]}, "widening_over_the_clean_boundary_A": -0.01, "grains'_slide_from_the_start_A": 0.06, "largest_change_in_a_distance_under_3.5_A_from_the_start_A": 0.04, "guest's_Bader_charge_e": -0.76}, "notes_on_the_results": {"doubts": ["In r²SCAN and PBEsol and LAK this cell or the clean one lacks the second, refined self-consistent run, so their difference is less sure."]}}, {"guests_per_nm2": 3.34, "guests'_spacing_along_their_rows_and_between_those_A": [2.5, 11.8], "doubts": ["Some of these results are doubtful; see the notes after them."], "results": {"r²SCAN": {"specific_resistance_fOhm_m2": 0.501, "conductance_per_fOhm_m2": 0.7188, "perfect_crystal's_ballistic_conductance_per_fOhm_m2": 1.12, "percent_of_channels_reflected": 36.0, "program's_estimate_of_the_k_sum's_error_in_the_conductance_percent": 0.4}, "PBEsol": {"specific_resistance_fOhm_m2": 0.491, "conductance_per_fOhm_m2": 0.724, "perfect_crystal's_ballistic_conductance_per_fOhm_m2": 1.12, "percent_of_channels_reflected": 35.5, "program's_estimate_of_the_k_sum's_error_in_the_conductance_percent": 0.3}, "LAK": {"specific_resistance_fOhm_m2": 0.51, "conductance_per_fOhm_m2": 0.7133, "perfect_crystal's_ballistic_conductance_per_fOhm_m2": 1.12, "percent_of_channels_reflected": 36.4, "program's_estimate_of_the_k_sum's_error_in_the_conductance_percent": 0.4}}, "clean_boundary's_specific_resistance_fOhm_m2": {"r²SCAN": 0.183, "PBEsol": 0.182, "LAK": 0.187}, "added_resistance_fOhm_m2": {"r²SCAN": 0.318, "PBEsol": 0.309, "LAK": 0.323}, "added_as_percent_of_the_clean": {"r²SCAN": 174, "PBEsol": 170, "LAK": 173}, "agreement": "All 3 methods with a value have it raise the resistance, by 170% to 174%.", "in_r²SCAN": {"guest's_neighbours_within_1.25_times_its_shortest_bonds_A": {"Cu": [2.03, 2.07, 2.27, 2.27], "F": [2.53, 2.53]}, "widening_over_the_clean_boundary_A": -0.07, "grains'_slide_from_the_start_A": 0.7, "largest_change_in_a_distance_under_3.5_A_from_the_start_A": 1.39, "guest's_Bader_charge_e": -0.74}, "notes_on_the_results": {"doubts": ["From its start at the searched site the grains slid by 0.7 Å, and neighbours' distances changed by up to 1.4 Å. So the boundary has changed its form, and the added resistance includes that.", "In r²SCAN and PBEsol and LAK this cell or the clean one lacks the second, refined self-consistent run, so their difference is less sure."]}}], "the_boundary": {"about": "In r²SCAN, for the clean boundary in the periodic bicrystal. A bond joins atoms within 3.05 Å. An atom is disturbed if its neighbours lie, as a root mean square, over a tenth of the shortest bond from their places in either grain.", "lattice_constants_A": [3.576, 3.576, 3.576], "energy_J_m2": 0.771, "excess_volume_A3_per_A2": 0.24, "repeat's_area_A2": 30.0, "the_boundary's_plane_is": "a glide plane", "disturbed_atoms_per_nm2": 40.0, "net_bonds_missing_per_nm2": 13.3, "shortest_distances_A": {"bicrystal": {"Cu–Cu": 2.35}, "bulk": {"Cu–Cu": 2.53}}}, "structure_at_3.34_guests_per_nm2": {"guest's_place_among_the_atoms_between_counted_from_0": 29, "repeat_in_the_plane_A": [[2.5284, 0.0, 0.0], [0.0, 11.8591, 0.0]], "lower_crystal": {"fills_the_heights_below_A": -0.261, "vectors_A": [[-2.5284, 0.0, 0.0], [0.0, -11.8591, 0.0], [1.2642, 2.1562, 0.3812]], "atoms_A": [["Cu", -0.02, 8.901, 6.028]]}, "atoms_between_A": [["Cu", 2.508, 9.986, -0.078], ["Cu", 1.244, 0.283, 0.307], ["Cu", 2.509, 2.431, 0.698], ["Cu", 1.244, 4.584, 1.076], ["Cu", 2.509, 6.743, 1.451], ["Cu", 1.245, 8.912, 1.817], ["Cu", 2.509, 11.075, 2.211], ["Cu", 1.245, 1.357, 2.617], ["Cu", 2.509, 3.506, 2.992], ["Cu", 1.245, 5.66, 3.362], ["Cu", 2.509, 7.837, 3.711], ["Cu", 1.245, 10.004, 4.092], ["Cu", 2.509, 0.286, 4.535], ["Cu", 1.245, 2.437, 4.913], ["Cu", 2.509, 4.574, 5.288], ["Cu", 1.245, 6.752, 5.598], ["Cu", 2.51, 8.939, 5.967], ["Cu", 1.246, 11.047, 6.43], ["Cu", 2.51, 1.378, 6.827], ["Cu", 1.246, 3.512, 7.251], ["Cu", 2.51, 5.687, 7.513], ["Cu", 1.246, 7.88, 7.8], ["Cu", 2.51, 9.919, 8.39], ["Cu", 1.246, 0.277, 8.66], ["Cu", 2.51, 2.452, 9.162], ["Cu", 1.246, 4.692, 9.483], ["Cu", 2.51, 6.965, 9.641], ["Cu", 2.511, 11.079, 10.498], ["Cu", 1.246, 8.876, 10.67], ["F", 2.51, 2.012, 11.19], ["Cu", 1.246, 6.13, 11.505], ["Cu", 2.51, 3.985, 11.668], ["Cu", 1.246, 0.491, 12.308], ["Cu", 2.509, 10.123, 12.677], ["Cu", 1.245, 7.989, 13.085], ["Cu", 2.51, 5.791, 13.562], ["Cu", 1.246, 3.655, 13.873], ["Cu", 2.51, 1.533, 14.253], ["Cu", 1.246, 11.243, 14.572], ["Cu", 2.51, 9.082, 14.986], ["Cu", 1.246, 6.923, 15.403], ["Cu", 2.51, 4.745, 15.805], ["Cu", 1.246, 2.588, 16.155], ["Cu", 2.51, 0.424, 16.521], ["Cu", 1.246, 10.145, 16.887], ["Cu", 2.51, 7.998, 17.291], ["Cu", 1.246, 5.839, 17.684], ["Cu", 2.51, 3.671, 18.064], ["Cu", 1.246, 1.511, 18.426], ["Cu", 2.51, 11.216, 18.807], ["Cu", 1.246, 9.071, 19.192], ["Cu", 2.51, 6.914, 19.582], ["Cu", 1.246, 4.754, 19.964], ["Cu", 2.51, 2.591, 20.339], ["Cu", 1.246, 0.435, 20.713], ["Cu", 2.51, 10.14, 21.101], ["Cu", 1.246, 7.986, 21.482], ["Cu", 2.51, 5.829, 21.866], ["Cu", 1.246, 3.67, 22.245], ["Cu", 2.51, 1.511, 22.623], ["Cu", 1.246, 11.216, 23.006], ["Cu", 2.51, 9.059, 23.389], ["Cu", 1.246, 6.903, 23.771], ["Cu", 2.51, 4.746, 24.152]], "upper_crystal": {"fills_the_heights_above_A": 24.339, "vectors_A": [[2.5284, 0.0, 0.0], [0.0, 11.8591, 0.0], [-1.2642, -2.1562, 0.3812]], "atoms_A": [["Cu", -0.019, 3.667, 18.05]]}}, "run_times": ["r²SCAN relaxation between two leads, in our DFT code (100 atoms): 18 s on one H200.", "r²SCAN relaxation of a bicrystal and its third vector, in our DFT code (248 atoms): 593 s on 32 vCPUs (AMD EPYC).", "r²SCAN relaxation of a bicrystal and its third vector, in our DFT code (248 atoms): 15 s on one H100.", "r²SCAN relaxation between two leads, in our DFT code, in which at least one calculation stopped for want of memory: 1,640 s on 32 vCPUs (Intel Xeon).", "r²SCAN relaxation between two leads, in our DFT code (400 atoms): 83 s on one H100.", "r²SCAN transmission in our DFT code, 3 runs (142 to 568 atoms): 79 to 4,813 s each on one H100.", "PBEsol transmission in our DFT code, 3 runs (142 to 568 atoms): 69 to 1,853 s each on one H100.", "LAK transmission in our DFT code, 2 runs (142 to 568 atoms): 125 to 4,641 s each on one H100.", "LAK transmission in our DFT code (142 atoms): 1,920 s on 32 vCPUs (Intel Xeon).", "r²SCAN relaxation of a bicrystal and its third vector, in our DFT code, 2 runs (62 atoms): 55 to 273 s each on 16 vCPUs (AMD EPYC, Intel Xeon 6975P-C).", "r²SCAN relaxation between two leads, in our DFT code (100 atoms): 390 s on 32 vCPUs (AMD EPYC 9755)."]}